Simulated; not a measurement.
{"formula": "Tl2SrCl4", "space_group": "P4_122", "property": "relaxed structure and formation energy", "method": {"name": "r²SCAN+rVV10", "program": "our DFT code"}, "notes": ["The values with spin–orbit coupling rest on a further run, with no atom moved. All the others leave it out. In our tests on six compounds, our DFT code and VASP differed by 0.01 eV per atom on average in the coupling's effect on the formation energy.", "The hull is built from a list of measured and predicted phases of these elements, in the same method. Most of those were relaxed by a learned potential and then loosely by DFT, which in a few left the potential's cell as it was.", "Without spin–orbit coupling, which lowers free atoms of Tl, Pb, Bi and Po, the cohesive energy is too high.", "A label such as Tl1 counts that element's sites, in the structure's order.", "Our list of phases has no other structure of this formula, so none was compared.", "Without spin–orbit coupling, the gap in r²SCAN+rVV10 of a halide of Tl or Pb is typically about 10% too narrow.", "With spin–orbit coupling a gap in r²SCAN+rVV10 is usually too narrow, so it needn't be nearer the real one than the gap without."], "caution": "Some of these results are doubtful; see the notes after them.", "values": {"formation_energy_eV_per_atom": -1.875, "energy_above_hull_meV_per_atom": 80, "cohesive_energy_eV_per_atom": 3.58, "band_gap_eV": 3.97, "gap_is_direct": true, "least_direct_gap_eV": 3.97, "density_g_per_cm3": 4.7, "volume_Å3_per_atom": 32.21, "magnetic_order": "none", "formation_energy_with_spin_orbit_eV_per_atom": -1.823, "band_gap_with_spin_orbit_eV": 3.63, "least_direct_gap_with_spin_orbit_eV": 3.7, "dimensions_of_bonding": 3, "is_polar": false, "nearest_neighbours_Å": {"Sr–Cl": 2.85, "Tl–Cl": 3.1}, "neighbours": {"Tl1": "6 Cl (2 at 3.10, 2 at 3.22 and 2 at 3.30 Å)", "Tl2": "8 Cl at 3.10 to 3.61 Å", "Sr": "6 Cl (2 at 2.85, 2 at 2.88 and 2 at 2.93 Å) [SrCl₆ octahedron, angles 77 to 103°]", "Cl1": "1 Sr at 2.85 Å and 4 Tl (2 at 3.10, 1 at 3.22 and 1 at 3.52 Å)", "Cl2": "2 Sr at 2.88 and 2.93 Å and 3 Tl (1 at 3.19, 1 at 3.30 and 1 at 3.61 Å)"}, "shortest_distances_of_other_pairs_Å": {"Tl–Tl": 3.91}, "lowest_mixture_of_other_formulas": [{"formula": "TlSr2Cl5", "space_group": "P2_1/c", "share_of_atoms": 0.571, "formation_energy_eV_per_atom": -2.512, "structure_is_from": "the Materials Project"}, {"formula": "TlCl", "space_group": "Pm-3m", "share_of_atoms": 0.429, "formation_energy_eV_per_atom": -1.214, "structure_is_from": "the Materials Project"}], "energy_above_that_mixture_meV_per_atom": 80}, "structure": {"cell": {"a": 9.724, "c": 9.539}, "sites": [["Tl", "4a", 0, 0.2256, 0], ["Tl", "4c", 0.2533, 0.2533, 0.375], ["Sr", "4b", 0.5, 0.2417, 0], ["Cl", "8d", 0.0593, 0.279, 0.6849], ["Cl", "8d", 0.2682, 0.4291, 1.0414]], "relaxed_in": "r²SCAN+rVV10", "before_relaxation": {"source": "a calculated one from the Alexandria database", "space_group": "P4_122", "cell": {"a": 9.284, "c": 12.618}, "sites": [["Tl", "4a", 0, 0.2493, 0], ["Tl", "4c", 0.249, 0.249, 0.375], ["Sr", "4b", 0.5, 0.254, 0], ["Cl", "8d", 0.041, 0.2732, 0.7441], ["Cl", "8d", 0.2744, 0.4762, 0.9809]]}}, "notes_on_the_results": {"notes": ["DFT reaches this structure both by itself and after a learned potential has taken the relaxation's first steps. No distortion of lower symmetry was looked for, except any that an order of spins or orbitals brings, so the crystal may be unstable against one.", "The crystal's relaxation moved far from the starting structure.", "Through its 6 Cl, Tl1 shares faces with 2 Tl, edges with 2 Tl and 4 Sr, and corners with 6 Tl (Tl–Cl–Tl 117 to 154°). Through its 8 Cl, Tl2 shares faces with 2 Tl and 2 Sr, edges with 4 Tl, and corners with 6 Tl and 6 Sr. Through its 6 Cl, Sr shares faces with 2 Tl, edges with 4 Tl and 2 Sr, and corners with 6 Tl.", "The formation energy is relative to hcp Tl, fcc Sr (ferromagnetic in r²SCAN+rVV10, unlike the real metal; the moments lower that metal by about 8 meV per Sr atom) and Cl₂ molecules.", "No moments survive from a start with parallel spins.", "The band gap is direct, at a point near k = (0.5, 0.5, 0.39). Here k is in the reciprocal axes of the conventional cell."], "on_the_method": {"known_error": "On compounds with a large volume per atom in our tests, it missed measured formation enthalpies by 0.06 eV per atom and volumes by 1.7% on average. Its competing phases and elements may have used any of our builds. Put on one zero, their energies agreed within 0.13 meV per atom in nine of ten, but about one magnetic run in fifty ended in another state."}}, "run_times": {"relaxation_and_ground_state": ["The learned potential PET-MAD, first guess at the structure, which DFT may not use (28 atoms): 15 s on 4 vCPUs (AMD EPYC).", "Our DFT code, r²SCAN+rVV10 single point (28 atoms, 3×3×3 k-mesh, spin-polarised): 19 s on 16 vCPUs (Intel Xeon).", "Our DFT code, r²SCAN+rVV10 single point, 2 runs (28 atoms, 8 k-points): 21 s and 50 s (spin-polarised) on 4 vCPUs (Intel Xeon).", "Our DFT code, r²SCAN+rVV10 relaxation, 4 runs (28 atoms): from 8 s (8 k-points, 3 steps) to 2.1 min (3×3×3 k-mesh, 8 steps) on 16 vCPUs (Intel Xeon), summing to 2.9 min.", "Our DFT code, r²SCAN+rVV10 single point with band energies, 3 runs (28 atoms, 3×3×3 k-mesh): from 14 s (bands at 15 k-points) to 34 s (bands at 12 k-points) on 16 vCPUs (Intel Xeon), summing to 76 s.", "Our DFT code, r²SCAN+rVV10+SOC single point with band energies, 2 runs (28 atoms, 8 k-points): 39 s (with a search for the band edges over many further k-points) and 53 s (bands at 13 k-points) on 16 vCPUs (Intel Xeon).", "Together these used 1.7 vCPU-hours."]}}